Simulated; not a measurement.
{"formula": "MgAg5Zn2Ga", "space_group": "Cmc2_1", "property": "Bader charges", "method": {"name": "r²SCAN, with Bader's analysis of the density", "program": "our DFT code", "known_error": "In our tests on over 100 crystals, our DFT code's and VASP's mean charges of an element differed by 0.01 e in the median, and by about 0.3 e at most, in perchlorates, where our DFT code's match a calculation with all the electrons."}, "notes": ["Sites are numbered by element in the order of the structure's list, and are given only where an element's atoms differ by 0.05 e or more.", "A Bader charge is not an oxidation state: in a salt it's usually smaller, and in an alloy it also counts how the atoms share the space.", "Our own script averages the atoms' charges, and gives any maximum of the density on a bond between two like atoms of a non-metal or metalloid to those atoms.", "Electrons between the atoms, as in an electride, count as an atom's unless the density has a maximum there."], "values": {"mean_charges_e": {"Mg": 1.53, "Ag": -0.32, "Zn": 0.07, "Ga": -0.09}, "charges_of_unlike_sites_e": {"Ag1": -0.14, "Ag2": -0.4, "Ag3": -0.45, "Ag4": -0.48, "Ag5": -0.13}, "mean_basin_volumes_Å3": {"Mg": 6.5, "Ag": 19.2, "Zn": 15.8, "Ga": 18.1}}, "structure": {"cell": {"a": 2.897, "b": 16.12, "c": 13.049}, "sites": [["Mg", "4a", 0, 0.2271, 0], ["Ag", "4a", 0, 0.0293, 0.3082], ["Ag", "4a", 0, 0.0573, 0.0002], ["Ag", "4a", 0, 0.2009, 0.6743], ["Ag", "4a", 0, 0.2069, 0.3238], ["Ag", "4a", 0, 0.4538, 0.1453], ["Zn", "4a", 0, 0.3732, 0.6646], ["Zn", "4a", 0, 0.3781, 0.337], ["Ga", "4a", 0, 0.114, 0.4901]], "relaxed_in": "r²SCAN", "starting_structure": "a calculated one from the Alexandria database"}, "ground_state": {"method": "r²SCAN", "program": "our DFT code", "energy_above_hull_meV_per_atom": 59, "magnetic_order": "none"}, "run_times": {"this_property": ["Our DFT code, r²SCAN single point with Bader charges (18 atoms, 320 k-points): 43 s on 16 vCPUs (Intel Xeon)."]}}